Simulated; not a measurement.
{"formula": "Ca5Ag2Al", "space_group": "I4/mcm", "property": "orbital make-up of the electronic states", "method": {"name": "r²SCAN, with Löwdin's projections of the states", "program": "our DFT code", "known_error": "In our tests on 61 crystals, our DFT code and VASP agreed within 0.05 eV on a centre and 1 point on a share nine times in ten, but another choice of orbitals often changes a share by 10 to 60% of itself, and typically moves a centre by 0.1 eV, or by 0.3 for an early metal's d and 0.7 for a metal's p."}, "notes": ["Our DFT code projects the states on free atoms' orbitals, made orthogonal by Löwdin's method, and our own script averages over energy, so counts and shares are approximate.", "A shell's centre is the mean energy of the middle 80% of its filled states, over all its element's atoms, and its marks are the means around their 10% and 90% points. Its count includes its share of the bonds, so a formally empty shell has one too.", "Energies are from the Fermi level, and states are counted down to −12 eV, or −17 for Al 3p. A shell may have gaps between its marks, so its centre is a mean and needn't be a level. Weight in a distant band can pull a mark far out, and the centre too.", "Densities of states are of both spins, and are converged to about 5%, except beside narrow peaks and in dips. Those at the Fermi level are averaged over about 0.1 eV, so beside a steep edge they take in its tail.", "The rest of the states lies in shells that aren't named, such as most elements' outer s, or in no orbital, as between the atoms. Most metals' empty p shells aren't projected on, so their neighbours' counts and shares take in part of that weight.", "The empty d shell of Ca is projected on for the shares, and not for the counts.", "The d shell of Ca is wide enough to take in part of the neighbours' states, so its weight at the Fermi level can be too high."], "values": {"filled_shells": {"Ag 4d": {"electrons_per_atom": 9.9, "centre_eV": -5.18, "lower_mark_eV": -5.6, "upper_mark_eV": -4.7}, "Al 3p": {"electrons_per_atom": 3.6, "centre_eV": -1.14, "lower_mark_eV": -2.3, "upper_mark_eV": -0.3}}, "states_at_the_fermi_level_per_eV_per_atom": 0.58, "mean_states_per_eV_per_atom_in_ranges_from_the_fermi_level": {"−1.5 to 0 eV": 0.54, "−0.3 to 0 eV": 0.57, "0 to 0.3 eV": 0.66, "0 to 1.5 eV": 0.84}, "shares_at_the_fermi_level_percent": {"Ca 3d": 50, "Al 3p": 16, "Ag 4d": 1, "the rest": 33}, "states_at_the_fermi_level_per_eV_per_atom_of_its_element": {"Ca 3d": 0.46, "Ag 4d": 0.026, "Al 3p": 0.76}}, "structure": {"cell": {"a": 8.044, "c": 14.765}, "sites": [["Ca", "4c", 0, 0, 0], ["Ca", "16l", 0.1711, 0.6711, 0.1449], ["Ag", "8h", 0.3771, 0.8771, 0], ["Al", "4a", 0, 0, 0.25]], "relaxed_in": "r²SCAN", "starting_structure": "a calculated one from the Alexandria database"}, "ground_state": {"method": "r²SCAN", "program": "our DFT code", "energy_above_hull_meV_per_atom": 0, "magnetic_order": "none"}, "notes_on_the_results": {"notes": ["Within 1.5 eV of the Fermi level the density of states, per eV and atom and averaged over about 0.1 eV, is highest (1.29) at +1.00 eV. It stays above half of that from +0.12 to +1.23 eV. Within 1.5 eV of the Fermi level it is lowest (0.39) at the lower end of that range."]}, "run_times": {"this_property": ["Our DFT code, r²SCAN single point with density of states, 2 runs (16 atoms, 5×5×5 k-mesh, 10×10×10 k-mesh for the density of states): 34 to 42 s each on 16 vCPUs (AMD EPYC).", "Of these, the runs added for the analysis of the shells (methods run: r²SCAN) used 11 vCPU-minutes.", "Of these, the runs added for the analysis of the Fermi level (methods run: r²SCAN) used 9.1 vCPU-minutes.", "A calculation may also rest on runs that weren't added for it."]}}